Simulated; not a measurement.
{"formula": "Pb2UTeO8", "space_group": "P2_1/c", "property": "refractive index and optical absorption", "method": {"name": "r²SCAN by independent particles, moved to HSE06's gap, without excitons, local fields, phonons or spin–orbit coupling", "program": "dft", "known_error": "In our tests on 54 crystals with direct gaps over 1.2 eV, it missed the refractive index measured below the gap by 3% on average, while Abbe numbers were about a quarter too high, and absorption near the edge was often only half the measured."}, "notes": ["The onsets share the error of HSE06's gap.", "The remaining notes are on the crystal's structure and ground state.", "Where empty 5f levels set the gap, that in r²SCAN can be far narrower than a hybrid functional's, and we haven't tested it against measurement.", "With spin–orbit coupling a gap in r²SCAN is usually too narrow, so it needn't be nearer the real one than the gap without."], "caution": "Some of these results are doubtful; see the notes after them.", "values": {"refractive_index_at_long_wavelengths": 2.11, "electronic_permittivity": 4.47, "refractive_index_at_589_nm": 2.17, "refractive_index_at_589_nm_by_polarisation": {"at 8° from c": 2.13, "along b": 2.15, "nearly perpendicular to the bc plane": 2.23}, "birefringence_at_long_wavelengths": 0.106, "birefringence_at_589_nm": 0.103, "abbe_number": 26, "onset_of_direct_absorption_at_1_per_μm_eV": 3.76, "onset_above_band_gap_eV": 0.27, "onset_of_direct_absorption_at_10_per_μm_eV": 4.48, "direct_absorption_at_589_nm_per_μm": 0, "efficiency_of_an_ideal_solar_cell_0.5_μm_thick_by_direct_absorption_percent": 0.5}, "structure": {"cell": {"a": 5.769, "b": 7.809, "c": 7.965, "beta": 90.81}, "sites": [["Pb", "4e", 0.4951, 0.1657, 0.6856], ["U", "2a", 0, 0, 0], ["Te", "2c", 0, 0, 0.5], ["O", "4e", 0.1097, 0.0274, 0.7317], ["O", "4e", 0.1296, 0.7304, 0.9961], ["O", "4e", 0.2949, 0.0662, 0.0659], ["O", "4e", 0.297, 0.0826, 0.4344]], "relaxed_in": "r²SCAN", "starting_structure": "a measured one from the Crystallography Open Database"}, "ground_state": {"method": "r²SCAN", "program": "dft", "energy_above_hull_meV_per_atom": 0, "magnetic_order": "none"}, "notes_on_the_results": {"notes": ["Every transition is moved up by 1.46 eV, which makes the least direct gap 3.49 eV, as in HSE06. That is also its band gap.", "The transition across r²SCAN's least direct gap, at Γ, is forbidden or nearly so: its Kane energy 2|p|²/m is under 0.01 eV. The first transition at that point whose mean Kane energy is 1 eV or more lies 1.35 eV higher.", "The polarisations' onsets lie close together: their spread, from where one reaches 1 per μm to where all do, is 0.07 eV.", "Up to 10 eV, the mean ε₂, smoothed, has a peak of 6.3 at 8.4 eV.", "With an empty 5f shell, the real absorption can begin far under HSE06's gap. UO₃'s begins about 1 eV under it (Wei et al., Chem. Sci. 16, 6744, 2025), and uranyl salts absorb from 2.5 eV (Skrodzki et al., Sci. Rep. 8, 11629, 2018), though our HSE06 gives UO₂F₂ a gap of 5.0 eV. If p, d or f levels of Pb, uranium and Te form a band edge, spin–orbit coupling mixes them, which can brighten a weak or forbidden transition, though not one that parity forbids. r²SCAN misplaces the f levels of uranium, so the transitions from or to them are unreliable.", "Spin–orbit coupling, which is left out, narrows the least direct gap by 0.18 eV, and may move the onsets by as much.", "A uranyl group also absorbs light from about 2.5 eV (Skrodzki et al., 2018, Sci. Rep. 8, 11629), by an excitation within the group, which a band gap leaves out."]}, "run_times": {"this_property": ["HSE06 single point with band energies (24 atoms, 36 k-points, bands at 6 k-points): 4.7 min on 16 vCPUs (AMD EPYC).", "r²SCAN single point with independent-particle optics, 2 runs (24 atoms, 48 k-points): 50 s (1 k-point for the optics, 59 empty bands) and 11 min (100 empty bands) on 4 vCPUs (AMD EPYC).", "Together these used 2.0 vCPU-hours."]}}